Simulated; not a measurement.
{"formula": "Ba3Lu2IrO9", "space_group": "P-3m1", "property": "Mössbauer parameters", "of": {"nucleus": "193Ir"}, "method": {"name": "r²SCAN", "program": "dft", "known_error": "These runs use the DFT code's usual PAW data, as the ground state did."}, "notes": ["The hyperfine field rests on the calculated magnetic order, leaves out its orbital and dipolar parts, which can be as large, and isn't given as a value. It has hardly been tested at this nucleus, and may be several times off.", "Spin–orbit coupling is left out, which can move the gradients at and beside Lu and Ir. In our tests it moved some heavy elements' by next to nothing, and Bi's in Bi₂Se₃ by over half.", "The gradients are those of the magnetic state, whose order, uneven filling of the orbitals or slight distortion can give a site a gradient or an asymmetry that the structure's symmetry forbids.", "The gradient at Ir depends on how its open d shell is filled, which spin–orbit coupling, left out here, can change. In our tests on four salts of Fe with nearly degenerate d orbitals, the splittings were mostly 1.6 to 3 times too large.", "The remaining notes are on the crystal's structure and ground state.", "With spin–orbit coupling a gap in r²SCAN is usually too narrow, so it needn't be nearer the real one than the gap without.", "The magnetic orders were compared without spin–orbit coupling, which is strong on Ir, and can change which is lowest.", "r²SCAN can choose the wrong magnetic order, or give one to a crystal that really has none."], "caution": "The crystal's structure or ground state is in some doubt; see the notes after the results.", "structure": {"cell": {"a": 5.952, "c": 7.264}, "sites": [["Ba", "1a", 0, 0, 0], ["Ba", "2d", "1/3", "2/3", 0.3217], ["Lu", "2d", "1/3", "2/3", 0.8326], ["Ir", "1b", 0, 0, 0.5], ["O", "3e", 0.5, 0, 0], ["O", "6i", 0.1545, 0.8455, 0.6517]], "relaxed_in": "r²SCAN", "starting_structure": "a guess, made by putting other elements into another crystal's structure, and relaxing or resizing it with learned potentials"}, "values": {"sites": {"Ir": {"isomer_shift_mm_per_s": 0.81, "quadrupole_splitting_mm_per_s": 0.25, "Vzz_1e21_V_per_m2": 1.59, "asymmetry": 0.37, "Vzz_axis": "along c", "contact_hyperfine_field_T": null}}}, "ground_state": {"method": "r²SCAN", "program": "dft", "energy_above_hull_meV_per_atom": 0, "magnetic_order": "antiferromagnetic"}, "notes_on_the_results": {"notes": ["The parameters are for atoms at rest. Velocities are for the γ ray of 73 keV. The splitting has the sign of eQVzz, for the ground level's tabulated quadrupole moment Q of +751 mb (Stone, IAEA, INDC(NDS)-0833, 2021).", "At Ir the calculation gives a contact hyperfine field of size 89.2 T.", "By Löwdin's projections in the DFT code, Ir's d orbitals hold 6.54 electrons, and dxy + dx²−y² − (dxz + dyz)/2 − dz² is −0.02, with z along the axis of Vzz. These counts move charge from anions to cations, so they compare only between sites with like neighbours, and to about 0.03 electron. A positive imbalance makes Vzz more positive, but uneven p orbitals, which aren't counted, often outweigh it.", "The isomer shift is against Ir metal, from the density at the nucleus by a straight line that is fitted to the measured shifts of 7 sites. So few sites make the known error itself unsure, and five of them are complex ions, which we calculated in salts of our own choice.", "The remaining notes are on the crystal's structure and ground state.", "The ground state's band edges weren't searched for again with spin–orbit coupling, so its gap with that may be too wide.", "Without a U, the gap in r²SCAN of a compound with moments on an open d shell can be several times too narrow."]}, "run_times": {"this_property": ["r²SCAN single point with electric field gradients (30 atoms, 90 k-points, spin-polarised): 21 s on 16 vCPUs (Intel Xeon).", "r²SCAN single point (30 atoms, 90 k-points, spin-polarised): 45 s on 16 vCPUs (AMD EPYC).", "Together these used 18 vCPU-minutes."]}}